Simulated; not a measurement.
{"material": "amorphous Zn₅₈Ga₂₄Mg₁₈ oxide", "nominal_atomic_percent": {"Ga": 11.32, "Mg": 8.49, "O": 52.83, "Zn": 27.36}, "how_its_cells_were_made": "The learned potential PET-MAD-S 1.6 cooled 6 melts of about 101 atoms (starting temperature 2600 to 3500 K) at 58 to 76 K/ps, with its pressure corrected to DFT's, to 45% of their starting temperature, and then to 300 K in a few ps. VASP, in r²SCAN+rVV10 without spin, then relaxed each glass's atoms and volume at 0 K. Springs kept the hot anions from pairing. So fast a quench leaves more disorder than a real glass has, and the composition may really crystallise or unmix.", "cell": "Number 5 of 6. One cell's values scatter about the glass's.", "atoms_in_the_cell": {"Ga": 12, "Mg": 9, "O": 55, "Zn": 28}, "structure": {"method": "A learned potential's quench, last relaxed in r²SCAN+rVV10 by our DFT code.", "cubic_cell_side_angstrom": 10.835, "positions_angstrom": {"Ga": [[9.7, 4.69, 9.17], [4.12, 9.36, 4.95], [1.26, 2.76, 4.66], [7.92, 1.57, 4.54], [1.78, 2.96, 9.67], [7.35, 9.25, 4.95], [0.41, 9.46, 1.41], [8.07, 7.88, 9.67], [10.76, 8.69, 5.25], [3.68, 4.73, 3.66], [2.26, 8.76, 7.29], [9.26, 1.13, 1.75]], "Mg": [[7.97, 9.21, 2.11], [2.99, 5.84, 8.82], [5.09, 2.93, 8.76], [2.31, 8.01, 10.65], [3.67, 0.05, 9.44], [1.58, 5.25, 1.18], [8.99, 7.03, 6.71], [2.23, 7.8, 3.16], [9.1, 1.7, 9.88]], "O": [[2.32, 5.85, 3.17], [8.48, 3.45, 9.59], [7.07, 6.93, 6.6], [9.87, 0.62, 8.48], [0.53, 9.23, 10.36], [7.61, 10.71, 3.9], [1.41, 2.01, 6.37], [9.36, 8.13, 8.38], [9.64, 10.16, 1.98], [6.46, 3.91, 7.44], [5.73, 9.31, 5.82], [1.83, 10.63, 1.72], [2.89, 6.12, 10.82], [6.16, 2.39, 4.37], [8.56, 7.81, 0.69], [3.2, 3.85, 8.92], [2.08, 1.17, 9.44], [7.72, 4.53, 1.72], [0.77, 1.63, 3.36], [7.85, 4.68, 4.54], [5.47, 3.93, 10.49], [3.08, 3.13, 4.35], [2.26, 5.32, 6.83], [0.25, 3.39, 8.69], [10.7, 5.89, 10.18], [9.47, 5.2, 7.37], [4.49, 1.2, 1.94], [1.97, 7.58, 8.65], [5.63, 6.96, 0.92], [10.59, 6.86, 5.39], [4.91, 5.34, 4.95], [3.46, 10.08, 7.66], [8.78, 2.09, 6.09], [4.74, 4.26, 2.26], [6.22, 9.64, 1.34], [7.81, 1.4, 0.55], [0.86, 9.1, 3.79], [0.65, 9.49, 6.74], [8.85, 2.27, 3.1], [5.0, 1.33, 10.01], [3.01, 8.06, 5.68], [3.7, 9.36, 10.72], [8.97, 9.04, 5.84], [3.37, 0.2, 4.75], [4.66, 6.64, 8.0], [7.68, 6.08, 9.59], [6.62, 8.87, 9.13], [10.59, 5.24, 2.2], [7.16, 7.9, 3.63], [10.53, 1.48, 0.42], [4.28, 2.28, 6.96], [2.15, 3.3, 0.68], [3.94, 8.8, 3.15], [0.11, 4.13, 4.9], [1.07, 7.7, 1.51]], "Zn": [[4.22, 2.7, 0.67], [6.78, 6.26, 4.81], [10.1, 6.71, 1.06], [5.57, 8.06, 2.48], [0.45, 5.77, 3.93], [2.74, 3.47, 7.03], [3.83, 6.34, 6.23], [9.64, 9.89, 7.53], [0.13, 7.6, 9.23], [4.4, 1.66, 3.8], [1.66, 0.0, 3.74], [6.42, 5.67, 8.16], [9.22, 4.19, 3.11], [3.77, 10.26, 1.63], [6.06, 0.6, 0.62], [4.55, 5.39, 0.55], [5.44, 3.42, 5.89], [0.52, 0.19, 9.74], [8.19, 3.94, 6.42], [0.4, 5.2, 6.56], [5.78, 8.23, 7.49], [7.34, 6.08, 0.72], [6.51, 3.93, 3.12], [3.04, 0.83, 6.65], [7.24, 3.38, 0.2], [1.34, 1.74, 1.49], [10.46, 2.03, 7.21], [5.45, 8.59, 10.62]]}}, "density": {"method": "The volume that VASP's r²SCAN+rVV10 gave after the learned potential's quench.", "known_error": "It was 4% from the measured density (root mean square) in 45 oxide glasses and dense films.", "g_per_cm3": 4.92}, "thermal_conductivity": {"method": "Calculated by the harmonic theory of Allen and Feldman, in r²SCAN+rVV10 without spin, by our plane-wave PAW DFT code. That relaxed the cell's atoms again at its volume, to 0.003 eV/Å, and found its force constants by perturbation theory, at 500 eV and Γ. They were interpolated to 4×4×4 wavevectors, with the long-ranged forces of the Born charges. A mode's diffusivity sums its couplings to the others by the heat flux, and we gave that sum's delta function a Gaussian's standard deviation of 1 meV, which is four spacings of the lower half of the modes. The modes have Bose–Einstein statistics, and the structure is frozen at every temperature. Anharmonicity, the long free paths of sound waves, any electrons' heat and a film's interfaces are left out.", "known_error": "It usually reads low, and it failed its check on films. For about 55 bulk oxide glasses at room temperature, it gave a median 0.8 of the measured value, and 0.65 to 1.1 for eight in ten. About a quarter of those were measured as diffusivities, which we multiplied by our own heat capacities. For 19 oxide and nitride films the median was 0.8 too, but that range was 0.5 to 1.6, and it predicted the changes between one laboratory's films no better than assuming none. In–Zn and In–Ga–Zn oxides read 0.45 to 0.75, and no oxide of Hf or Zr could be checked. Other temperatures are nearly unchecked, and the cold values can be much lower still, as Si₃N₄'s was at 100 K.", "at_300_k_w_per_m_k": 0.766, "along_x_y_and_z_at_300_k_w_per_m_k": [0.769, 0.778, 0.75], "by_temperature_w_per_m_k": {"100 K": 0.446, "150 K": 0.578, "200 K": 0.665, "250 K": 0.725, "300 K": 0.766, "400 K": 0.815, "500 K": 0.842, "600 K": 0.858}}, "dielectric_response": {"method": "Perturbation theory in r²SCAN+rVV10 by our DFT code, on a shifted 2×2×2 mesh, with the ions' part from the harmonic modes at Γ. One soft mode can dominate that part in a cell.", "known_error": "These weren't themselves checked against measurements. In 356 oxide cells both constants were a median 2% above those of a method in VASP, whose static constant erred by about 25% against measured oxides. That one was 1.6 to 1.8 times too high for five of nine films with much La or Zr, and only 0.4 to 0.6 of the four highest measured constants, those of Nb₂O₅, SrTa₂O₆, LaLuO₃ and a bismuth borate.", "electronic_dielectric_constant": 3.66, "static_dielectric_constant": 10.6, "mean_born_charges_e": {"Ga": 2.75, "Mg": 2.03, "O": -1.97, "Zn": 2.03}}, "run_times": ["r²SCAN+rVV10 relaxation, perturbation theory with a field and Allen–Feldman sums in our DFT code (104 atoms): 441 s on 16 vCPUs (AMD EPYC)."]}